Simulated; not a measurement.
{"material": "amorphous SiO₂/largely crystalline HfO₂ with an oxide layer of 50% Ag and 50% Mg", "family": "dipole layers between amorphous silica and largely crystalline hafnia", "design": {"dopant": "Mg", "codopant": "Ag", "share": 50}, "added_cations_1e14_per_cm2": {"Ag": 3.63, "Mg": 3.63}, "method": "Learned potentials made this structure. NEP89 quenched the two films, and PET-MAD relaxed them, and then, with every mass set to 25 u, melted the middle of the stack at 5000 K, held it at 3200 K for 4.5 ps, cooled it to 1400 K in 9 ps and then to 100 K, and relaxed it. r²SCAN at 500 eV (PAW, Γ point, dipole correction) then relaxed it for up to 12 steps, towards 0.12 eV/Å. Atoms tagged 0 stayed where the potentials put them, and those tagged 2 moved as one body. The undoped stacks' and crystalline oxides' values were calculated beforehand in the DFT code, with the same PAW files. A threshold shift is the vacuum step of a blank, which is the same stack with a layer of HfO₂, less this stack's.", "check_against_measurements": "This method missed its check: for six elements, differences between mean shifts were 0.32 V off, where 0.25 was allowed and predicting no change gives 0.44. That supports a large change's direction, and not its size. The other quantities are unchecked. No measured shift was compared for Ag.", "limits": "There is no silicon channel, gate metal or fixed charge, and the layer was put at the interface by hand. The potentials have no explicit long-range electrostatics. PET-MAD's energies favour large dipoles more than r²SCAN's do, so it probably exaggerates differences between layers. The slab's free faces can set its gap. The melt's height is fixed by an assumed volume for each oxide, which the added thickness mostly repeats.", "note": "This is one small glass. Its step scatters from glass to glass by 0.6 to 1.2 V, depending on the layer, so only the mean of many is a prediction. A state's shares are as the DFT code divides it among the atoms, and another division would give other shares.", "zero_of_the_shifts": "The blank only adds HfO₂ to HfO₂, which should shift nothing, yet its vacuum step lies 0.26 ± 0.05 V from that of the stack with no layer, for an unknown cause. So the zero of these shifts is unsure by about that much, and those from the blank were mostly more negative than the measured ones.", "threshold_shift_of_all_cells_V": {"mean": -0.776, "standard_error": 0.081, "cells": 123, "mean_from_the_stack_with_no_layer": -0.506}, "r2SCAN": {"vacuum_step_hafnia_less_silica_eV": -1.36, "slab_gap_eV": 2.585, "highest_filled_state_shares": {"Si": 0.02, "O": 0.48, "Hf": 0.0, "Ag": 0.49, "Mg": 0.01}, "lowest_empty_state_shares": {"Si": 0.03, "O": 0.47, "Hf": 0.1, "Ag": 0.37, "Mg": 0.03}, "threshold_shift_V": -0.166, "largest_force_left_eV_per_angstrom": 1.055, "dopants": {"Ag": {"effective_coordination_number": 3.77, "oxygen_bond_angstrom": 2.38, "share_of_its_oxygens_on_Si": 0.75, "share_of_its_oxygens_on_Hf": 0.44}, "Mg": {"effective_coordination_number": 3.83, "oxygen_bond_angstrom": 1.989, "share_of_its_oxygens_on_Si": 0.69, "share_of_its_oxygens_on_Hf": 0.31}}, "Si_O_Si_bridges": 41, "oxygens_on_one_Si": 14, "O_O_bonds": 0}, "structure_from_the_learned_potentials": {"cell_angstrom": [10.5, 10.5, 28.0], "elements": "Si Si O O Si O Si O Si Si O O O O O O Si O O Si O O Si O O O O O Si O O O O Si O O Si Si O O Si O Si Si O O Si Si O O O O O O Si O O O O O O O Si O O Si O Si Si O O Si O O O Hf Hf O Hf Hf O Hf Hf O O O O O O Hf O O O O O O O O O Hf Hf O O O Hf Hf O O O Hf O O O O Hf O Hf O O Hf Hf O Hf Hf Hf Hf O O O O O Hf O Hf O O O O O Hf O O O Hf Ag Ag Mg Mg O Mg O Mg Ag O O O O Ag", "tags": "10101111000111100010000110110000000110011110001110101001110001100001000111221222111212212211122122212112111212222121112212112121112222112121112211111111111111", "positions_angstrom": [[0.494, 4.231, 11.707], [3.743, 7.962, 6.076], [9.804, 9.415, 10.451], [6.683, 7.696, 7.971], [9.425, 6.6, 11.911], [1.304, 7.961, 9.328], [6.435, 6.678, 12.032], [2.714, 5.62, 9.127], [7.82, 4.75, 7.129], [2.595, 2.684, 7.405], [5.491, 1.182, 6.242], [1.855, 2.417, 15.307], [3.511, 2.598, 12.396], [6.914, 0.244, 13.109], [6.036, 10.274, 10.568], [7.615, 5.301, 8.647], [2.109, 6.927, 8.385], [10.08, 1.79, 8.241], [6.211, 6.768, 10.379], [6.416, 6.373, 8.855], [4.412, 10.348, 8.204], [3.906, 3.559, 7.724], [4.159, 0.345, 6.668], [8.342, 1.042, 10.988], [5.588, 7.684, 12.882], [9.396, 4.462, 6.965], [2.578, 10.262, 12.973], [6.071, 2.249, 11.554], [6.806, 7.455, 6.359], [1.114, 6.364, 7.253], [6.284, 1.548, 8.738], [2.072, 2.208, 8.841], [2.573, 7.153, 5.223], [4.028, 4.717, 8.845], [5.128, 5.672, 8.192], [0.32, 3.554, 10.239], [10.191, 8.166, 9.5], [6.64, 1.864, 7.173], [7.368, 5.939, 6.103], [1.585, 5.398, 11.862], [1.475, 3.677, 14.393], [10.416, 7.258, 13.01], [9.719, 0.239, 11.404], [9.496, 8.738, 6.431], [3.752, 9.564, 5.776], [1.523, 3.654, 6.732], [6.842, 0.774, 11.607], [0.589, 2.146, 9.469], [4.476, 4.011, 10.245], [0.493, 5.216, 5.036], [7.992, 7.166, 12.271], [6.892, 3.44, 6.896], [4.066, 1.404, 10.198], [9.544, 8.254, 7.992], [1.056, 6.641, 5.661], [9.703, 6.863, 10.322], [0.535, 1.098, 10.74], [0.908, 3.082, 12.867], [3.296, 7.754, 7.64], [2.926, 1.389, 6.514], [8.011, 1.134, 6.776], [9.834, 0.238, 12.981], [4.503, 2.648, 11.155], [10.473, 7.84, 5.478], [5.292, 7.533, 5.743], [9.605, 1.288, 6.747], [10.063, 10.273, 6.366], [5.187, 0.553, 9.424], [0.107, 3.94, 6.028], [7.954, 8.522, 5.889], [10.096, 2.412, 5.639], [3.018, 9.282, 14.141], [0.364, 0.548, 17.224], [7.893, 5.664, 15.465], [1.858, 4.031, 21.147], [8.578, 0.53, 22.529], [7.084, 2.45, 17.355], [4.576, 7.535, 20.954], [3.331, 0.532, 22.539], [5.992, 2.281, 21.429], [8.19, 4.351, 17.729], [1.586, 9.303, 17.242], [1.676, 2.13, 17.33], [9.829, 4.034, 20.943], [0.584, 2.247, 19.305], [9.828, 0.532, 20.947], [4.627, 2.285, 22.905], [5.542, 9.322, 19.168], [4.577, 0.535, 20.951], [0.745, 5.782, 21.429], [1.922, 9.237, 15.354], [5.564, 7.484, 17.095], [8.437, 9.607, 18.51], [9.826, 7.533, 20.944], [1.857, 7.534, 21.149], [8.152, 2.247, 15.695], [9.875, 2.284, 22.903], [7.435, 9.283, 22.953], [7.435, 5.778, 22.958], [6.879, 9.112, 17.344], [5.992, 9.282, 21.431], [3.266, 2.644, 18.476], [5.689, 3.998, 17.123], [2.185, 2.282, 22.964], [9.734, 7.63, 18.747], [9.746, 0.528, 18.893], [2.966, 0.425, 17.53], [2.186, 9.282, 22.964], [0.448, 9.3, 19.313], [3.33, 7.532, 22.541], [7.107, 0.532, 21.137], [4.577, 4.039, 20.953], [1.857, 0.532, 21.151], [2.918, 8.453, 18.388], [0.744, 2.281, 21.433], [5.744, 2.304, 19.282], [6.855, 5.793, 17.056], [5.884, 5.749, 19.3], [9.876, 9.278, 22.903], [8.581, 7.528, 22.53], [9.811, 3.918, 18.813], [7.434, 2.279, 22.952], [4.554, 0.669, 18.73], [4.409, 7.35, 18.814], [0.744, 9.281, 21.432], [1.616, 6.36, 13.606], [7.107, 4.032, 21.139], [3.363, 5.674, 18.558], [0.25, 3.601, 17.118], [0.139, 7.879, 17.049], [7.104, 7.53, 21.145], [3.33, 4.032, 22.54], [9.876, 5.779, 22.9], [8.58, 4.029, 22.528], [0.019, 5.791, 19.231], [6.354, 5.115, 12.407], [4.627, 5.782, 22.915], [7.954, 7.263, 17.935], [2.184, 5.782, 22.96], [4.527, 4.148, 18.838], [2.945, 7.711, 13.643], [8.509, 2.097, 18.742], [4.629, 9.284, 22.91], [5.99, 5.779, 21.436], [9.183, 7.577, 15.092], [4.659, 4.82, 13.537], [1.888, 1.352, 12.374], [9.203, 4.157, 15.708], [4.462, 9.722, 14.755], [8.406, 0.535, 14.445], [9.538, 4.933, 12.006], [6.116, 9.117, 13.995], [7.626, 3.934, 10.935], [7.543, 9.419, 15.49], [0.302, 4.785, 14.657], [6.046, 0.624, 17.314], [2.713, 4.728, 14.325], [4.378, 1.394, 14.181]]}, "structure_after_r2SCAN": {"cell_angstrom": [10.5, 10.5, 28.0], "elements": "Si Si O O Si O Si O Si Si O O O O O O Si O O Si O O Si O O O O O Si O O O O Si O O Si Si O O Si O Si Si O O Si Si O O O O O O Si O O O O O O O Si O O Si O Si Si O O Si O O O Hf Hf O Hf Hf O Hf Hf O O O O O O Hf O O O O O O O O O Hf Hf O O O Hf Hf O O O Hf O O O O Hf O Hf O O Hf Hf O Hf Hf Hf Hf O O O O O Hf O Hf O O O O O Hf O O O Hf Ag Ag Mg Mg O Mg O Mg Ag O O O O Ag", "tags": "10101111000111100010000110110000000110011110001110101001110001100001000111221222111212212211122122212112111212222121112212112121112222112121112211111111111111", "positions_angstrom": [[0.5, 4.355, 11.556], [3.743, 7.962, 6.076], [9.881, 9.447, 10.4], [6.683, 7.696, 7.971], [9.398, 6.609, 11.83], [1.304, 7.942, 9.338], [6.436, 6.44, 11.994], [2.711, 5.608, 9.107], [7.82, 4.75, 7.129], [2.595, 2.684, 7.405], [5.491, 1.182, 6.242], [1.999, 2.624, 15.048], [3.678, 2.666, 12.442], [6.916, 0.088, 12.936], [6.047, 10.226, 10.483], [7.615, 5.301, 8.647], [2.109, 6.927, 8.385], [10.08, 1.79, 8.241], [6.191, 6.737, 10.381], [6.416, 6.373, 8.855], [4.412, 10.348, 8.204], [3.906, 3.559, 7.724], [4.159, 0.345, 6.668], [8.39, 1.024, 10.888], [5.555, 7.271, 13.002], [9.396, 4.462, 6.965], [2.365, 10.508, 13.132], [6.163, 2.201, 11.48], [6.806, 7.455, 6.359], [1.114, 6.364, 7.253], [6.284, 1.548, 8.738], [2.072, 2.208, 8.841], [2.573, 7.153, 5.223], [4.028, 4.717, 8.845], [5.128, 5.672, 8.192], [0.271, 3.618, 10.116], [10.199, 8.173, 9.476], [6.64, 1.864, 7.173], [7.368, 5.939, 6.103], [1.539, 5.548, 11.632], [1.517, 3.917, 14.203], [10.413, 7.348, 12.84], [9.77, 0.25, 11.356], [9.496, 8.738, 6.431], [3.752, 9.564, 5.776], [1.523, 3.654, 6.732], [6.895, 0.723, 11.486], [0.582, 2.181, 9.443], [4.512, 4.011, 10.225], [0.493, 5.216, 5.036], [7.942, 7.086, 12.257], [6.892, 3.44, 6.896], [4.085, 1.42, 10.24], [9.544, 8.254, 7.992], [1.056, 6.641, 5.661], [9.594, 6.888, 10.236], [0.562, 1.166, 10.737], [1.012, 3.24, 12.686], [3.296, 7.754, 7.64], [2.926, 1.389, 6.514], [8.011, 1.134, 6.776], [9.826, 0.21, 12.924], [4.616, 2.68, 11.16], [10.473, 7.84, 5.478], [5.292, 7.533, 5.743], [9.605, 1.288, 6.747], [10.063, 10.273, 6.366], [5.173, 0.563, 9.413], [0.107, 3.94, 6.028], [7.954, 8.522, 5.889], [10.096, 2.412, 5.639], [3.024, 9.18, 13.71], [0.176, 0.238, 16.63], [7.707, 5.264, 15.045], [1.618, 3.736, 20.609], [8.338, 0.235, 21.991], [6.858, 2.196, 16.892], [4.336, 7.241, 20.416], [3.091, 0.238, 22.0], [5.752, 1.987, 20.89], [7.828, 4.07, 17.454], [1.434, 9.018, 16.707], [1.473, 1.87, 16.833], [9.589, 3.74, 20.405], [0.372, 1.941, 18.769], [9.588, 0.238, 20.409], [4.387, 1.991, 22.367], [5.35, 9.035, 18.679], [4.337, 0.241, 20.413], [0.505, 5.488, 20.891], [2.044, 8.405, 14.874], [5.358, 7.202, 16.619], [8.272, 9.274, 18.072], [9.586, 7.239, 20.406], [1.617, 7.239, 20.611], [7.974, 2.043, 15.285], [9.635, 1.99, 22.365], [7.195, 8.988, 22.415], [7.194, 5.483, 22.42], [6.692, 8.805, 16.946], [5.752, 8.988, 20.893], [3.023, 2.301, 18.056], [5.41, 3.712, 16.59], [1.944, 1.988, 22.426], [9.55, 7.336, 18.226], [9.574, 0.224, 18.349], [2.771, 0.179, 16.864], [1.946, 8.988, 22.425], [0.287, 9.02, 18.768], [3.09, 7.238, 22.002], [6.867, 0.237, 20.599], [4.337, 3.745, 20.415], [1.617, 0.238, 20.612], [2.765, 8.304, 17.91], [0.504, 1.987, 20.894], [5.502, 2.024, 18.753], [6.62, 5.491, 16.575], [5.614, 5.453, 18.774], [9.636, 8.984, 22.365], [8.341, 7.234, 21.992], [9.552, 3.618, 18.29], [7.194, 1.985, 22.414], [4.32, 0.377, 18.181], [4.177, 7.058, 18.294], [0.503, 8.987, 20.894], [1.739, 6.679, 13.325], [6.867, 3.738, 20.6], [3.112, 5.406, 18.012], [-0.089, 3.22, 16.586], [0.013, 7.59, 16.558], [6.864, 7.235, 20.607], [3.09, 3.737, 22.002], [9.636, 5.485, 22.362], [8.34, 3.735, 21.99], [-0.187, 5.486, 18.697], [6.436, 4.859, 12.227], [4.387, 5.488, 22.377], [7.763, 6.946, 17.452], [1.944, 5.488, 22.422], [4.26, 3.856, 18.3], [2.94, 7.96, 12.564], [8.301, 1.753, 18.224], [4.389, 8.99, 22.371], [5.75, 5.485, 20.898], [8.933, 7.25, 14.769], [4.844, 4.728, 13.699], [2.013, 1.57, 12.243], [9.091, 3.878, 15.109], [4.434, 9.534, 14.407], [8.373, 0.327, 14.26], [9.52, 4.957, 11.918], [6.108, 8.945, 13.692], [7.756, 3.831, 10.684], [7.474, 9.194, 15.187], [0.244, 4.841, 14.479], [5.836, 0.342, 16.834], [2.706, 5.027, 14.122], [4.417, 1.309, 14.211]]}, "run_times": ["melt and quench of 2 cells with the learned potential PET-MAD, 64 runs (158 atoms): 2,712 to 5,168 s each on 4 vCPUs (AMD EPYC, Intel Xeon).", "r²SCAN relaxation, 124 runs (158 atoms): 103 to 993 s each on 16 vCPUs (AMD EPYC, Intel Xeon).", "HSE06 single point, 3 runs (158 atoms): 887 to 1,082 s each on 16 vCPUs (Intel Xeon)."]}